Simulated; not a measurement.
{"formula": "Be2ICl3", "space_group": "Cm", "property": "spin–orbit splittings at the band edges", "method": {"name": "r²SCAN with spin–orbit coupling", "program": "dft", "known_error": "In our tests on 11 semiconductors with no atom heavier than tellurium, r²SCAN's split-off energies were typically 5% under the measured ones (in Carrier and Wei, arXiv:cond-mat/0403409), while its gaps are usually too narrow, and its spin splittings have had only one test against measurement (Sakano et al., arXiv:1205.3005)."}, "notes": ["The bands, and so the gap, were made self-consistent with spin–orbit coupling, with no atom moved.", "Coordinates of k are in the reciprocal axes of the conventional cell.", "The remaining notes are on the crystal's structure and ground state.", "The gap of a halide in r²SCAN+rVV10 is typically 25 to 35% too narrow, by our tests.", "With spin–orbit coupling a gap in r²SCAN+rVV10 is usually too narrow, so it needn't be nearer the real one than the gap without."], "values": {"r²SCAN_gap_without_the_coupling_eV": 5.9, "r²SCAN_gap_with_the_coupling_eV": 5.78, "valence_top_at": "near k = (0.42, 0.46, −0.52)", "conduction_bottom_at": "Γ", "valence_spin_splitting_meV": 22, "valence_spin_splitting_coefficient_α_eV_Å": 0.17, "conduction_spin_splitting_meV": 0, "conduction_spin_splitting_coefficient_α_eV_Å": "under 0.05"}, "structure": {"cell": {"a": 11.719, "b": 5.372, "c": 5.473, "beta": 115.34}, "sites": [["Be", "4b", 0, 0.2418, 0], ["I", "2a", 0.3638, 0, 0.626], ["Cl", "2a", 0.1053, 0, 0.8982], ["Cl", "2a", 0.6027, 0, 0.2761], ["Cl", "2a", 0.9049, 0, 0.1299]], "relaxed_in": "r²SCAN+rVV10", "starting_structure": "a calculated one from the Open Quantum Materials Database"}, "ground_state": {"method": "r²SCAN+rVV10", "program": "dft", "energy_above_hull_meV_per_atom": 30, "magnetic_order": "none"}, "notes_on_the_results": {"notes": ["Without the coupling, the valence edge at the zone-boundary point k = (0.5, 0.5, −0.5) has three levels within 1.01 eV. With it, the second pair of levels there lies 565 meV lower than the first, and the third 1.27 eV lower. The closest fit to one threefold level has a split-off energy of 648 meV. That doesn't count as a value, since levels so far apart may be unrelated, and fit by chance.", "Without the coupling, the conduction edge isn't a threefold level that lies clear of the other bands, so it gets no split-off energy.", "Spins at the valence edge: the band's two branches lie 22 meV apart. The edge lies 0.081 Å⁻¹ from the zone-boundary point k = (0.5, 0.5, −0.5), where time reversal makes them meet, and 6.5 meV higher than the band there. Near that point they part by 2αk, with a linear coefficient α of 0.17 eV Å roughly along [1 3 3] and next to nothing across it. The spins keep mostly to one axis, roughly along [1 −1 3]. Their component along it makes up 100% of their squared length, with each direction of k weighted by its splitting squared. The points that are equivalent to it, or nearly, have other axes, and over them all the share is 87%. Rashba's pattern makes up 42% of the spins' squared length, with the same weights.", "Spins at the conduction edge: the band's two branches lie within 1 meV of each other. Near Γ they have no splitting that is linear in k, or one with a coefficient under 0.05 eV Å. The fit gives about 0.017, which is too small to be resolved here."]}, "run_times": {"this_property": ["r²SCAN single point, 2 runs (6 atoms): 5 s (60 k-points) and 16 s (245 k-points) on 4 vCPUs.", "r²SCAN single point with band energies, 3 runs (6 atoms, 60 k-points): from 5 s (bands at 10 k-points) to 9 s (bands at 111 k-points) on 4 vCPUs (AMD EPYC), summing to 21 s.", "r²SCAN+SOC single point with band energies (6 atoms, 60 k-points, with a search for the band edges over many further k-points): 9 s on 16 vCPUs (AMD EPYC).", "Together these used 5.2 vCPU-minutes."]}}